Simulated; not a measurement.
{"formula": "CuHg2AlSe4", "space_group": "I-4", "property": "point defect", "of": {"defect": "Cu on Al's site"}, "method": {"name": "HSE06 supercell at one k-point, with the atoms held where r²SCAN+rVV10 left them after a search in PBEsol, and corrected for its size", "program": "VASP 6.6.1, with our DFT code for the band gap and the permittivities, our DFT code for the step to the valence-band top, and pydefect 0.10.1 for the correction", "known_error": "This sort of defect wasn't checked systematically, but donors' levels deeper than 0.1 eV were 0.3 eV from measured ones on average, and anion vacancies' 0.5 eV. Any check of this hybrid's levels against measurement, here or in the notes, used r²SCAN's step from the supercell's highest filled level to the valence-band top. None was repeated with the hybrid's own step, which is used here. That step is calculated in our DFT code, and is taken to be the same in VASP."}, "notes": ["Each charge's spin was chosen at a k-point that splits degenerate levels, and in PBEsol unless another came close there, so a higher one may be the true one. Only the nearest neighbours are listed, so longer bonds may be left out.", "The remaining notes are on the crystal's structure and ground state.", "r²SCAN+rVV10 puts Cu's and Ag's filled d levels too high, so such a compound's gap is typically 0.6 to 1.1 eV too narrow, and can close."], "caution": "Some of these results are doubtful; see the notes after them.", "values": {"host_band_gap_eV": 0.87, "stable_charges": [0, -1, -2], "further_charges_may_be_stable": true, "transition_levels": [{"charges": "0/-1", "above_valence_band_eV": null, "below_conduction_band_eV": null}, {"charges": "-1/-2", "above_valence_band_eV": 0.72, "below_conduction_band_eV": 0.16}]}, "structure": {"cell": {"a": 5.887, "c": 11.466}, "sites": [["Cu", "2a", 0, 0, 0], ["Hg", "2b", 0, 0, 0.5], ["Hg", "2c", 0, 0.5, 0.25], ["Al", "2d", 0, 0.5, 0.75], ["Se", "8g", 0.21, 0.2506, 0.8758]], "relaxed_in": "r²SCAN+rVV10", "starting_structure": "a calculated one from the Alexandria database"}, "ground_state": {"method": "r²SCAN+rVV10", "program": "our DFT code", "energy_above_hull_meV_per_atom": 7, "magnetic_order": "none"}, "notes_on_the_results": {"notes": ["Charges from +2 to −4 were calculated, in a supercell of 48 atoms whose images lie 10.9 Å apart. There, at one mean-value k-point, away from Γ, VASP relaxed 21 defect structures with PBEsol, and then, with r²SCAN+rVV10, the best at each charge that the defect held. A relaxation stops, often at its first step in the second functional, once it is predicted to gain under 4 meV more in the first or 8 meV in the second, and that gain is counted. One that runs out of steps may have up to 50 meV left. The size correction (after Kumagai and Oba) uses a static permittivity of 16.1 to 18.8 by axis, from our DFT code's perturbation theory with r²SCAN. That functional gives this crystal a direct gap of only 0.18 eV, so the permittivity is a rough one, from a coarse k-mesh that avoids the points of high symmetry.", "VASP then ran HSE06 on four of the defect's structures and on the perfect cell, with the atoms held. Those are the states that were stable in r²SCAN or might become so, with any other spin that lay lowest in PBEsol but that neither of the two could hold, and the hybrid hasn't tested any other charge. The valence-band top is the perfect cell's highest level, moved by HSE06's own step from its k-point to the true top, and the gap of 0.9 eV is HSE06's by our DFT code. These values leave out spin–orbit coupling, which narrows the ground state's gap by 0.05 eV. The step from the perfect cell's highest filled level to the valence-band top is 0.14 eV, by two HSE06 runs in our DFT code on r²SCAN+rVV10's structures: the perfect supercell at its one k-point, and the crystal's own cell on a k-mesh. Having only one k-point shifts that level, usually downwards through the exact exchange, and counting the step from it cancels that error.", "A carrier is widely spread in the hybrid. In so small a cell its exchange with itself and the size correction then make its level too deep, so that isn't settled. In our tests such acceptors came out 0.15 to 0.35 eV deeper than measured.", "A charge of +1 isn't counted, since its last carriers are probably the band's own, which only so small a cell holds near the defect.", "As the Fermi level rises through the gap, the defect's charge seems to go from +1 to 0, then −1, then −2. (+1/0) isn't settled, and came out 0.01 eV above the valence-band top and 0.87 eV below the conduction-band bottom. (0/−1) isn't settled, and came out 0.29 eV above the valence-band top and 0.58 eV below the conduction-band bottom. (−1/−2) lies 0.72 eV above the valence-band top and 0.16 eV below the conduction-band bottom.", "Counting from the valence-band top, the study from r²SCAN+rVV10's energies, in the same gap, has (0/−1) at 0.11 eV. Not all of that study's levels are settled.", "At a charge of −2, it has 4 Se at 2.37 Å, where Al had 4 Se at 2.40 Å. At a charge of −1, with one unpaired electron and 35% of the atoms' spin on one Cu and one Se, it has 4 Se at 2.37 Å, where Al had 4 Se at 2.40 Å. At a charge of 0, with two unpaired electrons and 47% of the atoms' spin on two Cu and three Se, it has 4 Se at 2.37 Å, where Al had 4 Se at 2.40 Å. At a charge of +1, with one unpaired electron and 62% of the atoms' spin on three Cu and two Se, it has 4 Se at 2.37 Å, where Al had 4 Se at 2.40 Å.", "At a charge of +1 a carrier has a wide orbital, which in so small a cell gains up to 0.11 eV too much by exchange with itself, so it may be bound that much less.", "Where Cu has a partly filled d or f shell, its levels are less sure, since its structures and spins come from semilocal functionals, and a hybrid too can misplace such a shell. That near the conduction-band bottom, and at so high a charge, (−1/−2) may not lie in the gap at all, given the error of the correction for the cell's size."]}, "run_times": {"this_property": ["Our DFT code, r²SCAN single point, 2 runs (8 atoms): 8 s (4×4×4 k-mesh) and 17 s (200 k-points) on 4 vCPUs (AMD EPYC).", "Our DFT code, r²SCAN single point with band energies, 4 runs (8 atoms): from 13 s (128 k-points, bands at 3 k-points) to 29 s (128 k-points, bands at 97 k-points) on 4 vCPUs (AMD EPYC), summing to 69 s.", "Our DFT code, HSE06 single point with band energies, 2 runs (8 atoms, 75 k-points): 59 s (bands at 1 k-point) and 81 s (bands at 3 k-points) on 16 vCPUs (AMD EPYC).", "Our DFT code, HSE06 single point (8 atoms, 75 k-points): 58 s on 16 vCPUs (AMD EPYC).", "Our DFT code, r²SCAN DFPT permittivity and Born charges with their ground state (8 atoms, 4×4×4 k-mesh): 3.1 min on 16 vCPUs (AMD EPYC).", "Our DFT code, r²SCAN DFPT Γ-point phonons with their ground state (8 atoms, 4×4×4 k-mesh): 12 min on 16 vCPUs (AMD EPYC).", "pydefect, finite-size charge corrections, 24 runs: 1 to 3 s each on 4 vCPUs, summing to 52 s.", "Our DFT code, HSE06 single point of the perfect supercell for the step to the valence-band top (48 atoms, 1 k-point): 29 s on 16 vCPUs (Intel Xeon).", "Our DFT code, HSE06 single point with band edges for the step to the valence-band top (8 atoms, 125 k-points): 34 s on 16 vCPUs (Intel Xeon).", "Its runs, timed or not, include those on the perfect crystal, and the semilocal search for the defect's structures."]}}